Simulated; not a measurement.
{"formula": "Sc3HfC2Se2", "space_group": "P3m1", "property": "plasma frequency and Fermi velocity", "method": {"name": "r²SCAN", "program": "The DFT code and BoltzTraP2 26.3.1", "known_error": "In our tests on 28 metals, its plasma frequencies missed the measured ones by 13% in the median and were mostly too high, most of all in the magnets Fe and FeSn, at 1.7 and 2.6 times the measured."}, "notes": ["BoltzTraP2 interpolated the bands from 518 irreducible k-points. The sums over the Fermi surface are at 300 K, without spin–orbit coupling. The plasma frequency is Drude's, unscreened. All electrons are taken to have one mean free path λ, which isn't calculated. Correlations that make electrons heavier are left out."], "structure": {"cell": {"a": 3.486, "c": 12.332}, "sites": [["Sc", "1a", 0, 0, 0], ["Sc", "1a", 0, 0, 0.3004], ["Sc", "1b", "1/3", "2/3", 0.4947], ["Hf", "1b", "1/3", "2/3", 0.8039], ["C", "1c", "2/3", "1/3", 0.4002], ["C", "1c", "2/3", "1/3", 0.8945], ["Se", "1a", 0, 0, 0.6522], ["Se", "1b", "1/3", "2/3", 0.1487]], "relaxed_in": "r²SCAN", "starting_structure": "a calculated one from the Open Quantum Materials Database"}, "values": {"plasma_frequency_eV": 2.98, "rms_fermi_velocity_1e5_m_per_s": 4.31, "resistivity_times_mean_free_path_1e-16_ohm_m2": 24.8, "lowest_plasma_frequency_eV": 0.65, "highest_plasma_frequency_eV": 3.62, "resistivity_times_mean_free_path_along_best_axis_1e-16_ohm_m2": 16.9, "resistivity_times_mean_free_path_along_worst_axis_1e-16_ohm_m2": 357}, "ground_state": {"method": "r²SCAN", "program": "dft", "energy_above_hull_meV_per_atom": 58, "magnetic_order": "none"}, "notes_on_the_results": {"notes": ["The plasma frequency is 3.62 eV in the ab plane and 0.65 along c, with a root mean square of 2.98. On their own k-mesh, these sums have 0.30 states per eV and atom at the Fermi level.", "The resistivity times λ is 16.9 × 10⁻¹⁶ Ω m² in the ab plane and 357 along c, with a harmonic mean of 24.8."]}, "run_times": {"this_property": ["r²SCAN single point with band energies (8 atoms, 450 k-points, bands at 77 k-points): 25 s on 4 vCPUs (AMD EPYC).", "r²SCAN single point with band energies, 4 runs (8 atoms, 450 k-points): from 11 s (bands at 182 k-points) to 27 s (bands at 320 k-points) on 16 vCPUs, summing to 74 s.", "BoltzTraP2, band interpolation and Boltzmann transport, 3 runs (8 atoms, 4 bands): from 4 s (77 irreducible k-points) to 6 s (518 irreducible k-points) on 4 vCPUs (AMD EPYC), summing to 14 s.", "Together these used 22 vCPU-minutes."]}}